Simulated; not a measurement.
{"formula": "PrBi", "space_group": "P4/mmm", "property": "orbital make-up of the electronic states", "method": {"name": "r²SCAN+rVV10, with Löwdin's projections of the states", "program": "our DFT code", "known_error": "In our tests on 61 crystals, our DFT code and VASP agreed within 0.05 eV on a centre and 1 point on a share nine times in ten, but another choice of orbitals often changes a share by 10 to 60% of itself, and typically moves a centre by 0.1 eV, or by 0.3 for an early metal's d and 0.7 for a metal's p."}, "notes": ["Our DFT code projects the states on free atoms' orbitals, made orthogonal by Löwdin's method, and our own script averages over energy, so counts and shares are approximate.", "A shell's centre is the mean energy of the middle 80% of its filled states, over all its element's atoms, and its marks are the means around their 10% and 90% points. Its count includes its share of the bonds, so a formally empty shell has one too.", "Energies are from the Fermi level, and states are counted down to −17 eV. A shell may have gaps between its marks, so its centre is a mean and needn't be a level. Weight in a distant band can pull a mark far out, and the centre too.", "Densities of states are of both spins, and are converged to about 5%, except beside narrow peaks and in dips. Those at the Fermi level are averaged over about 0.1 eV, so beside a steep edge they take in its tail.", "The rest of the states lies in shells that aren't named, such as most elements' outer s, or in no orbital, as between the atoms. Most metals' empty p shells aren't projected on, so their neighbours' counts and shares take in part of that weight.", "The d shell of Pr is wide enough to take in part of the neighbours' states, so its weight in the filled states and at the Fermi level can be too high.", "These states are calculated without spin–orbit coupling, which would split Bi 6p.", "The remaining notes are on the crystal's structure and ground state.", "Pr is calculated as trivalent, with its 4f electrons held in the core, so their moment and levels are left out. Its PAW file is pslibrary's, regenerated with an added f projector that was set by agreement with VASP.", "The ground state's values with spin–orbit coupling are our DFT code's without it, plus the changes that VASP finds in r²SCAN, since our DFT code can't add it with our PAW files that hold 4f electrons in the core."], "structure": {"cell": {"a": 4.23, "c": 3.459}, "sites": [["Pr", "1a", 0, 0, 0], ["Bi", "1d", 0.5, 0.5, 0.5]], "relaxed_in": "r²SCAN+rVV10", "starting_structure": "a calculated one from the Open Quantum Materials Database"}, "values": {"filled_shells": {"Pr 5d": {"electrons_per_atom": 2.2, "centre_eV": -1.98, "lower_mark_eV": null, "upper_mark_eV": -0.4}, "Bi 6s": {"electrons_per_atom": 1.7, "centre_eV": -10.95, "lower_mark_eV": -11.7, "upper_mark_eV": -8.5}, "Bi 6p": {"electrons_per_atom": 3.5, "centre_eV": -2.56, "lower_mark_eV": -4.0, "upper_mark_eV": -0.9}}, "states_at_the_fermi_level_per_eV_per_atom": 0.28, "mean_states_per_eV_per_atom_in_ranges_from_the_fermi_level": {"−1.5 to 0 eV": 0.61, "−0.3 to 0 eV": 0.34, "0 to 0.3 eV": 0.25, "0 to 1.5 eV": 0.67}, "shares_at_the_fermi_level_percent": {"Pr 5d": 67, "Bi 6p": 24, "Bi 6s": 2, "the rest": 8}, "states_at_the_fermi_level_per_eV_per_atom_of_its_element": {"Pr 5d": 0.37, "Bi 6s": 0.009, "Bi 6p": 0.13}}, "ground_state": {"method": "r²SCAN+rVV10", "program": "our DFT code", "energy_above_hull_meV_per_atom": 258, "magnetic_order_without_4f_moments": "none"}, "notes_on_the_results": {"notes": ["Part of Pr 5d lies far down, among the s bands, which pull its lower mark down to −6.7 eV, so that isn't given as a value.", "Within 1.5 eV of the Fermi level the density of states, per eV and atom and averaged over about 0.1 eV, is highest (0.97) at the upper end of that range. Within 1.5 eV of the Fermi level it is lowest (0.23) at +0.10 eV.", "The remaining notes are on the crystal's structure and ground state.", "The crystal lies 258 meV per atom above another structure of this formula, a measured one (COD 9008699) in space group Fm-3m."]}, "run_times": {"this_property": ["Our DFT code, r²SCAN+rVV10 single point with density of states (2 atoms, 810 k-points, 4,864-point k-mesh for the density of states): 16 s on 4 vCPUs (AMD EPYC)."]}}